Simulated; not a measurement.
{"property": "hyperfine couplings of a paramagnetic defect, as ESR and ENDOR would see them", "host": "α-Al₂O₃", "formula": "Al2O3", "defect": "Cl on a site of O next to N on a site of O", "symbol": "Cl_O–N_O", "charge": 1, "spin_S": "1/2", "method": "Every coupling is calculated by DFT, and not measured, in the plane-wave PAW program VASP 6.6.1 (a patched build), with the tensors as in Szász, Hornos, Marsman and Gali (Phys. Rev. B 88, 075202). Each is under its method's name: the screened hybrid HSE06; DD-PBE0, an unscreened hybrid with a share of 1/ε∞ = 0.322 of exact exchange (with ε∞ from r²SCAN in our DFT code); the meta-GGA r²SCAN; or the GGA PBEsol. With less exact exchange a trapped carrier tends to spread further. The cell has 190 sites, on r²SCAN's lattice from our DFT code, with the Γ point alone, a cutoff of 400 eV and the PAW files Al_GW, Cl_GW, N and O. The starting structure and the spin came from an earlier search over sites, shapes and spins, in r²SCAN and HSE06 in our DFT code. HSE06 relaxed it at that spin, aiming at forces under 0.05 eV/Å. Each method was then made self-consistent at that one structure and spin, from HSE06's orbitals. The contact term includes VASP's perturbative term for the core's polarisation at N and O, which VASP finds with a GGA's potential in every method. It leaves out the frozen core's polarisation at Al and Cl. The calculation is scalar-relativistic, with no spin–orbit coupling, and so has no g shift and no orbital term. It has no vibrations either. Nuclear spins, moments and abundances are from EasySpin's table, after Stone (IAEA INDC(NDS)-0658 and 0650).", "lab_check": "For nuclei other than transition-metal guests' own, the method passed its check against 73 measured couplings of 45 centres: HSE06's median error in a coupling's size was 7%, with 65 within 30%. DD-PBE0's was 7%, r²SCAN's 10% and PBEsol's 19%. HSE06's median error in 16 measured quadrupole couplings' sizes was 8%, and 58 of 71 centres had the point group of their source's model. Signs weren't checked, and many of the measured values were read from abstracts or from others' tables. Another 8 measured centres have no finished calculation.", "known_error": "In tests in HSE06 on a few centres, the largest coupling of the atom with the most spin changed by up to 7% in a cell twice as large (5 centres, in SiC, AlN, Si₃N₄ and HfO₂), by up to 3% with a higher cutoff and finer grids (9 centres), and by under 1% when relaxed further (10). In the first two of those tests, weaker couplings changed by up to 11% and 6%. All of those were at the Γ point. For five more centres in smaller cells of InGaZnO₄, In₂O₃ and ZnO, three of them at a mean-value point, the higher cutoff and finer grids changed none by over 4%. In narrower gaps the spin reaches further, and the errors are larger: for Se⁺ in Si, in PBEsol, 512 sites on a mesh changed the nearest Si's coupling by about 20%, and a weaker one by over a factor of two. Each PAW file was tested on a few small radicals or free ions, against all-electron X2C in PySCF in the same functional, with the coupling's operator by our own code. Each isotope below has VASP's error in a for the worst test with s-like spin, and for the worst with pure p or d spin, whose a comes from polarisation alone, where there was such a test. Those errors are percentages of the all-electron HSE06 value, and a positive one lies on the side away from zero. With p or d spin, much of r²SCAN's and PBEsol's difference from HSE06 in a is this error in the core's treatment, so b and the atoms' spins compare the functionals more fairly. The field gradients weren't tested in that way. Quadrupole couplings of B, Zn, Ga, Ge and In may be somewhat off. Searching 61 defects again, with three times the random moves, found a lower state at 7 of their 183 stable charges (4%).", "definitions": "Couplings are for H = S·A·I, with the state's whole spin S, and include the sign of the isotope's magnetic moment. The isotropic part a is the contact term. The axial part b is half of the dipolar principal value of largest size, so an axial tensor has a + 2b along its axis and a − b across it. At g = 2, 28.0 MHz splits a line by 1 mT. Vzz is the electric field gradient's principal value of largest size, and η is |Vxx − Vyy|/|Vzz|. In the methods other than HSE06, b and Vzz are from the principal values whose axes lie nearest to HSE06's. An atom's spin is the net spin, in electrons, of all the space that is nearer to it than to any other atom, so a vacancy's is shared among its neighbours. The parts by angular momentum are those within its PAW sphere, which misses much of a diffuse orbital and can take in some of a neighbour's. Places are in Å from the defect's middle. They and the axes are in the Cartesian frame of the primitive cell below. A small v is a vacancy.", "notes": ["A list of an atom's neighbours stops at twelve, so more can lie within its range of lengths.", "The quadrupole coupling of Al may be somewhat too small, through its PAW file."], "structure_in_HSE06": {"in_words": "One N lies on a 4-fold site of O, with 4 Al at 1.91 to 2.02 Å. One Cl lies on a 4-fold site of O, with 4 Al at 2.15 to 2.32 Å, 1 N at 2.61 Å and 7 O at 2.68 to 2.77 Å. Those two atoms are 2.61 Å apart.", "atoms_as_element_x_y_z_spin": ["N -0.75 -0.07 1.06 0.81", "Cl 0.75 0.07 -1.06 0.05", "Al -2.42 0.10 0.15 0.00", "Al 0.03 1.47 1.91 0.00", "Al 0.10 -1.30 2.42 0.01", "Al -0.22 -1.61 -0.15 0.01", "Al -0.15 1.69 -2.15 0.00", "Al 2.52 0.03 0.33 0.00", "Al 2.52 0.11 -2.57 0.01", "O 1.50 -1.35 1.08 0.01"]}, "spin_on_all_atoms_by_element": {"HSE06": {"Al": 0.03, "Cl": 0.05, "N": 0.81, "O": 0.1}, "DD-PBE0": {"Al": 0.03, "Cl": 0.05, "N": 0.83, "O": 0.09}, "r²SCAN": {"Al": 0.03, "Cl": 0.06, "N": 0.8, "O": 0.12}, "PBEsol": {"Al": 0.04, "Cl": 0.07, "N": 0.74, "O": 0.16}}, "isotopes": {"¹⁴N": {"I": "1", "γ/2π_MHz/T": 3.078, "Q_barn": 0.02044, "natural_abundance_percent": 99.632, "tests_on_radicals": {"with s-like spin": {"all_electron_a_in_HSE06_MHz": 127, "VASP's_error_percent": {"HSE06": 2, "r²SCAN": 13, "PBEsol": 5}}, "with pure p spin": {"all_electron_a_in_HSE06_MHz": 26.2, "VASP's_error_percent": {"HSE06": 6, "r²SCAN": 67, "PBEsol": 22}}, "VASP's_error_in_b_in_HSE06_percent": 3}}, "³⁵Cl": {"I": "3/2", "γ/2π_MHz/T": 4.177, "Q_barn": -0.0817, "natural_abundance_percent": 75.78, "tests_on_radicals": {"with s-like spin": {"all_electron_a_in_HSE06_MHz": 75.1, "VASP's_error_percent": {"HSE06": 2, "r²SCAN": -10, "PBEsol": 9}}, "with pure p spin": {"all_electron_a_in_HSE06_MHz": -17.0, "VASP's_error_percent": {"HSE06": -28, "r²SCAN": 82, "PBEsol": -97}}, "VASP's_error_in_b_in_HSE06_percent": 0}}, "¹⁷O": {"I": "5/2", "γ/2π_MHz/T": -5.774, "Q_barn": -0.0256, "natural_abundance_percent": 0.038, "tests_on_radicals": {"with s-like spin": {"all_electron_a_in_HSE06_MHz": -275, "VASP's_error_percent": {"HSE06": 3, "r²SCAN": 15, "PBEsol": 6}}, "with pure p spin": {"all_electron_a_in_HSE06_MHz": -58.8, "VASP's_error_percent": {"HSE06": 5, "r²SCAN": 69, "PBEsol": 19}}, "VASP's_error_in_b_in_HSE06_percent": 2}}, "²⁷Al": {"I": "5/2", "γ/2π_MHz/T": 11.103, "Q_barn": 0.1466, "natural_abundance_percent": 100.0, "tests_on_radicals": {"with s-like spin": {"all_electron_a_in_HSE06_MHz": 640, "VASP's_error_percent": {"HSE06": -1, "r²SCAN": -5, "PBEsol": 0}}, "with pure p spin": {"all_electron_a_in_HSE06_MHz": -118, "VASP's_error_percent": {"HSE06": 4, "r²SCAN": 11, "PBEsol": -4}}, "VASP's_error_in_b_in_HSE06_percent": 0}}}, "about_the_shells": "No symmetry was imposed on the runs. The approximate point group has those of the crystal's operations that keep the nearby atoms within 0.07 Å (0.2 Å in a flexible network, if its bonds match), and the main spins and their couplings within 15%, in HSE06 or on a mesh if one was run. Spins and tensors are averaged over it, since the supercell and its k-point often have less symmetry than the defect. Where they split like nuclei by more than that, the group found is too low. A shell is the nuclei of one element that lie about as far from the defect's middle and whose principal values match within about 5% of the largest, by symmetry or by chance. Its values are their mean, and its place, neighbours and axis are those of one of them. Only the defect's own atoms, those with the most spin and the most strongly coupled are given, and none that lies nearly as close to the defect's image in the next cell. The values are for one frozen structure, whose spin can be gathered on fewer atoms than ESR finds. A real centre that hops or tunnels between like distortions shows their average, and one on another of the host's sites may differ.", "approximate_point_group": "C1", "shells": [{"nucleus": "¹⁴N", "count": 1, "role": "the defect's own and the one with the most spin in HSE06", "place_Å": "-0.75 -0.07 1.06", "neighbours": "4 Al at 1.91 to 2.02 Å", "spin_on_each_atom": {"HSE06": 0.814, "DD-PBE0": 0.827, "r²SCAN": 0.802, "PBEsol": 0.738}, "spin_in_its_sphere_in_HSE06": {"s": 0.019, "p": 0.529}, "isotropic_a_MHz": {"HSE06": 22.4, "DD-PBE0": 23.7, "r²SCAN": 46.5, "PBEsol": 17.9}, "core's_part_of_a_in_HSE06_MHz": -38.0, "axial_b_MHz": {"HSE06": 38.7, "DD-PBE0": 39.1, "r²SCAN": 38.7, "PBEsol": 35.0}, "principal_values_in_HSE06_MHz": [99.7, -16.4, -16.2], "axis_of_b_in_HSE06": "-0.64 -0.23 0.74", "quadrupole_coupling_eQVzz/h_MHz": {"HSE06": 5.75, "DD-PBE0": 5.82, "r²SCAN": 5.67, "PBEsol": 5.23}, "η_in_HSE06": 0.06}, {"nucleus": "³⁵Cl", "count": 1, "role": "the defect's own", "place_Å": "0.75 0.07 -1.06", "from_the_nearest_atom_with_the_most_spin_Å": 2.61, "neighbours": "4 Al at 2.15 to 2.32 Å", "spin_on_each_atom": {"HSE06": 0.054, "DD-PBE0": 0.051, "r²SCAN": 0.056, "PBEsol": 0.067}, "spin_in_its_sphere_in_HSE06": {"s": 0.004, "p": 0.039, "d": 0.005}, "isotropic_a_MHz": {"HSE06": 35.2, "DD-PBE0": 36.5, "r²SCAN": 36.6, "PBEsol": 30.1}, "axial_b_MHz": {"HSE06": 10.4, "DD-PBE0": 9.89, "r²SCAN": 10.7, "PBEsol": 12.9}, "principal_values_in_HSE06_MHz": [56.0, 24.9, 24.7], "axis_of_b_in_HSE06": "-0.59 -0.04 0.81", "quadrupole_coupling_eQVzz/h_MHz": {"HSE06": 13.9, "DD-PBE0": 13.8, "r²SCAN": 13.5, "PBEsol": 13.7}, "η_in_HSE06": 0.74}, {"nucleus": "¹⁷O", "count": 1, "place_Å": "-1.60 -1.41 3.18", "from_the_nearest_atom_with_the_most_spin_Å": 2.64, "neighbours": "4 Al at 1.86 to 2.00 Å", "spin_on_each_atom": {"HSE06": 0.038, "DD-PBE0": 0.036, "r²SCAN": 0.042, "PBEsol": 0.051}, "spin_in_its_sphere_in_HSE06": {"s": 0.002, "p": 0.032}, "isotropic_a_MHz": {"HSE06": -15.3, "DD-PBE0": -16.1, "r²SCAN": -17.1, "PBEsol": -11.6}, "core's_part_of_a_in_HSE06_MHz": 5.19, "axial_b_MHz": {"HSE06": -6.75, "DD-PBE0": -6.41, "r²SCAN": -7.51, "PBEsol": -8.4}, "principal_values_in_HSE06_MHz": [-28.8, -8.58, -8.56], "axis_of_b_in_HSE06": "-0.24 -0.56 0.79", "quadrupole_coupling_eQVzz/h_MHz": {"HSE06": 2.3, "DD-PBE0": 2.3, "r²SCAN": 2.17, "PBEsol": 2.12}, "η_in_HSE06": 0.47}, {"nucleus": "²⁷Al", "count": 1, "place_Å": "-2.42 0.10 0.15", "from_the_nearest_atom_with_the_most_spin_Å": 1.91, "neighbours": "5 O at 1.85 to 2.00 Å and 1 N at 1.91 Å", "spin_on_each_atom": {"HSE06": 0.003, "DD-PBE0": 0.003, "r²SCAN": 0.001, "PBEsol": 0.004}, "spin_in_its_sphere_in_HSE06": {"s": -0.002, "p": -0.002, "d": 0.002}, "isotropic_a_MHz": {"HSE06": -22.0, "DD-PBE0": -22.6, "r²SCAN": -24.1, "PBEsol": -20.4}, "axial_b_MHz": {"HSE06": 1.81, "DD-PBE0": 1.82, "r²SCAN": 1.58, "PBEsol": 1.66}, "principal_values_in_HSE06_MHz": [-24.0, -23.7, -18.4], "axis_of_b_in_HSE06": "0.63 -0.18 0.75", "quadrupole_coupling_eQVzz/h_MHz": {"HSE06": -5.52, "DD-PBE0": -5.53, "r²SCAN": -5.5, "PBEsol": -5.62}, "η_in_HSE06": 0.66}, {"nucleus": "²⁷Al", "count": 1, "place_Å": "0.03 1.47 1.91", "from_the_nearest_atom_with_the_most_spin_Å": 1.93, "neighbours": "5 O at 1.87 to 1.99 Å and 1 N at 1.93 Å", "spin_on_each_atom": {"HSE06": 0.002, "DD-PBE0": 0.002, "r²SCAN": 0.0, "PBEsol": 0.002}, "spin_in_its_sphere_in_HSE06": {"s": -0.002, "p": -0.003, "d": 0.001}, "isotropic_a_MHz": {"HSE06": -18.9, "DD-PBE0": -19.6, "r²SCAN": -20.6, "PBEsol": -16.8}, "axial_b_MHz": {"HSE06": 1.28, "DD-PBE0": 1.27, "r²SCAN": 1.06, "PBEsol": 1.15}, "principal_values_in_HSE06_MHz": [-20.3, -20.0, -16.3], "axis_of_b_in_HSE06": "0.17 0.72 0.67", "quadrupole_coupling_eQVzz/h_MHz": {"HSE06": -4.28, "DD-PBE0": -4.28, "r²SCAN": -4.28, "PBEsol": -4.39}, "η_in_HSE06": 0.54}, {"nucleus": "¹⁷O", "count": 1, "place_Å": "-3.28 -1.31 1.02", "from_the_nearest_atom_with_the_most_spin_Å": 2.81, "neighbours": "4 Al at 1.87 to 1.97 Å", "spin_on_each_atom": {"HSE06": 0.014, "DD-PBE0": 0.013, "r²SCAN": 0.015, "PBEsol": 0.018}, "spin_in_its_sphere_in_HSE06": {"s": 0.001, "p": 0.012}, "isotropic_a_MHz": {"HSE06": -4.38, "DD-PBE0": -4.62, "r²SCAN": -4.98, "PBEsol": -3.1}, "core's_part_of_a_in_HSE06_MHz": 1.92, "axial_b_MHz": {"HSE06": -2.7, "DD-PBE0": -2.57, "r²SCAN": -3.06, "PBEsol": -3.34}, "principal_values_in_HSE06_MHz": [-9.79, -1.69, -1.67], "axis_of_b_in_HSE06": "0.85 0.53 0.08", "quadrupole_coupling_eQVzz/h_MHz": {"HSE06": 2.43, "DD-PBE0": 2.43, "r²SCAN": 2.32, "PBEsol": 2.29}, "η_in_HSE06": 0.62}, {"nucleus": "¹⁷O", "count": 1, "place_Å": "-1.42 1.45 3.20", "from_the_nearest_atom_with_the_most_spin_Å": 2.71, "neighbours": "4 Al at 1.86 to 1.98 Å", "spin_on_each_atom": {"HSE06": 0.014, "DD-PBE0": 0.013, "r²SCAN": 0.017, "PBEsol": 0.022}, "spin_in_its_sphere_in_HSE06": {"p": 0.012}, "isotropic_a_MHz": {"HSE06": -3.21, "DD-PBE0": -3.38, "r²SCAN": -3.79, "PBEsol": -2.2}, "core's_part_of_a_in_HSE06_MHz": 1.98, "axial_b_MHz": {"HSE06": -2.8, "DD-PBE0": -2.63, "r²SCAN": -3.25, "PBEsol": -3.85}, "principal_values_in_HSE06_MHz": [-8.81, -0.41, -0.39], "axis_of_b_in_HSE06": "-0.12 0.66 0.75", "quadrupole_coupling_eQVzz/h_MHz": {"HSE06": 2.36, "DD-PBE0": 2.38, "r²SCAN": 2.22, "PBEsol": 2.1}, "η_in_HSE06": 0.48}, {"nucleus": "²⁷Al", "count": 1, "place_Å": "-0.22 -1.61 -0.15", "from_the_nearest_atom_with_the_most_spin_Å": 2.02, "neighbours": "4 O at 1.75 to 2.13 Å, 1 N at 2.02 Å and 1 Cl at 2.15 Å", "spin_on_each_atom": {"HSE06": 0.008, "DD-PBE0": 0.008, "r²SCAN": 0.007, "PBEsol": 0.009}, "spin_in_its_sphere_in_HSE06": {"p": 0.002, "d": 0.003}, "isotropic_a_MHz": {"HSE06": 1.77, "DD-PBE0": 1.48, "r²SCAN": 1.98, "PBEsol": 3.83}, "axial_b_MHz": {"HSE06": 2.89, "DD-PBE0": 2.92, "r²SCAN": 2.7, "PBEsol": 2.69}, "principal_values_in_HSE06_MHz": [7.56, -1.25, -1.01], "axis_of_b_in_HSE06": "-0.22 0.76 0.61", "quadrupole_coupling_eQVzz/h_MHz": {"HSE06": 7.93, "DD-PBE0": 8.0, "r²SCAN": 7.68, "PBEsol": 7.71}, "η_in_HSE06": 0.51}], "agreement_between_methods": {"about": "Each is against HSE06. The overlap is 1 − Σ|s − s′|/Σ(|s| + |s′|) over all atoms, and is 1 where their spins are the same. The counts and the mean are over the shells above that have a principal value of 5 MHz or more in HSE06, and the mean is of the changes' sizes, in the principal value whose axis lies nearest to that of HSE06's largest.", "DD-PBE0": {"overlap_of_the_atoms'_spins": 0.99, "shells_with_the_same_sign_of_a": "8 of 8", "same_strongest_shell": true, "mean_change_in_the_largest_principal_value_percent": 2}, "r²SCAN": {"overlap_of_the_atoms'_spins": 0.98, "shells_with_the_same_sign_of_a": "8 of 8", "same_strongest_shell": true, "mean_change_in_the_largest_principal_value_percent": 11}, "PBEsol": {"overlap_of_the_atoms'_spins": 0.92, "shells_with_the_same_sign_of_a": "8 of 8", "same_strongest_shell": true, "mean_change_in_the_largest_principal_value_percent": 8}}, "host_crystal": {"space_group": "R-3c", "primitive_cell_Å": ["-4.7596 0.0000 0.0000", "2.3798 -4.1219 0.0000", "-2.3798 1.3740 4.3321"], "supercell_matrix": [[-2, -3, -1], [0, 2, -1], [3, 0, -1]], "nearest_image_Å": 12.7}, "run_times": ["a rough start in PBEsol or PBEsol+U, an HSE06 relaxation, and the couplings in HSE06 and then in the three other methods, in VASP (190 atoms): 3,337 s on 16 vCPUs (AMD EPYC)."]}